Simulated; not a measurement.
{"formula": "Y3Ag3TeS8", "space_group": "R-3m", "property": "band gap under pressure", "method": {"name": "r²SCAN, from cells of slightly less and more volume with the shape and atoms relaxed, at 0 K", "program": "dft", "known_error": "In our tests of r²SCAN on nine mostly stiff crystals without moments, the gap's dE/d ln V was on average 1.0 eV from the measured one and its dE/dP 7 meV per GPa, though a soft crystal's error per GPa can be many times that."}, "notes": ["The slopes leave out spin–orbit coupling, which can change them.", "The remaining notes are on the crystal's structure and ground state.", "r²SCAN puts Cu's and Ag's filled d levels too high, so such a compound's gap is typically 0.6 to 1.1 eV too narrow, and can close."], "structure": {"cell": {"a": 7.95, "c": 18.737}, "sites": [["Ag", "9d", 0.5, 0, 0.5], ["Y", "9e", 0.5, 0, 0], ["Te", "3a", 0, 0, 0], ["S", "6c", 0, 0, 0.2542], ["S", "18h", 0.1614, 0.8386, 0.0786]], "relaxed_in": "r²SCAN", "starting_structure": "a calculated one from the Alexandria database"}, "values": {"gap_slope_with_pressure_meV_per_GPa": -59.2, "gap_slope_with_log_volume_eV": 3.4, "least_direct_gap_slope_with_log_volume_eV": 2.72, "hydrostatic_bulk_modulus_GPa": 57.3}, "ground_state": {"method": "r²SCAN", "program": "dft", "energy_above_hull_meV_per_atom": 51, "band_gap_eV": 1.65, "band_gap_with_spin_orbit_eV": 1.6, "magnetic_order": "none"}, "notes_on_the_results": {"notes": ["With 2% less and more volume (steps of 0.02 in ln V), and the shape and atoms relaxed, the pressure changes by +1.20 and −1.09 GPa, which is a bulk modulus of 57.3 GPa. Each 1% of volume changes a by 0.21% and c by 0.59%.", "The r²SCAN gap changes by −69 meV when squeezed and by +66 meV when stretched, so dE/d ln V is 3.40 eV and dE/dP is −59.2 meV per GPa.", "The least direct gap changes by −55 meV when squeezed and by +54 meV when stretched, so its dE/d ln V is 2.72 eV and its dE/dP is −47.5 meV per GPa."]}, "run_times": {"this_property": ["r²SCAN relaxation in a fixed cell, 5 runs (15 atoms, 5×5×5 k-mesh): from 9 s (2 steps) to 12 s (3 steps) on 16 vCPUs (AMD EPYC), summing to 51 s.", "r²SCAN single point with band energies, 3 runs (15 atoms, 3×3×3 k-mesh, bands at 15 k-points): 10 to 13 s each on 4 vCPUs (AMD EPYC), summing to 34 s.", "Together these used 16 vCPU-minutes."]}}